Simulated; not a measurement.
{"formula": "YRh2Sn", "space_group": "I4/mmm", "property": "optical response and colour of a metal", "method": {"name": "r²SCAN", "program": "dft", "known_error": "In our tests on 21 metals, its reflectance near 633 nm missed the measured one by 4 percentage points in the median, but by 19 to 28 in copper, TiN and AuAl₂, and in an earlier test by 38 in VN."}, "notes": ["The spectrum is that of independent particles, without local fields or spin–orbit coupling. The free electrons' damping isn't calculated, but taken as 0.1 eV. The transitions between bands are smeared by 0.1 eV, and their lifetimes, which would smooth peaks and dips, are left out.", "A reflectance is a flat surface's at normal incidence, and the colour is that of its mirror reflection in daylight. They and ε are means over polarisations. The film is free-standing and has that mean ε, and the sunlight is AM1.5G. The sphere is far smaller than the wavelength, and a value for a range is a mean over photon energy. The dip is the lowest clear local minimum from 390 to 750 nm, and its place is only rough.", "The lowest plasmon is taken as the first energy at which ε₁ rises through zero with an ε₂ under 2, or under 5 if that zero is sharp. The strongest peak of energy loss can lie far higher. Over 8 eV ε₁ often grazes zero, so the plasmon can be many eV wide, and another zero could have counted. Its energy hasn't been tested against measurement."], "structure": {"cell": {"a": 4.498, "c": 7.117}, "sites": [["Y", "2a", 0, 0, 0], ["Rh", "4d", 0, 0.5, 0.25], ["Sn", "2b", 0, 0, 0.5]], "relaxed_in": "r²SCAN", "starting_structure": "a calculated one from the Open Quantum Materials Database"}, "values": {"unscreened_plasma_energy_of_free_electrons_eV": 4.59, "least_unscreened_plasma_energy_over_polarisations_eV": 2.59, "polarisation_of_plasmon_and_onset": "along c", "lowest_plasmon_eV": 13.84, "interband_onset_eV": null, "reflectance_percent": {"450 nm": 45, "550 nm": 44, "633 nm": 54, "650 nm": 55}, "permittivity_at_633_nm": {"ε1": -0.94, "ε2": 19}, "dip_in_reflectance": {"wavelength_nm": 510, "reflectance_percent": 43}, "interband_ε2": {"0.5 eV": 13, "0.75 eV": 14, "1 eV": 17, "1.25 eV": 21, "1.5 eV": 22, "2 eV": 17, "3 eV": 15, "5 eV": 11}, "plasmonic_quality_−ε1/ε2_at_633_nm": 0.05, "colour_CIELAB": {"L*": 73, "a*": 6, "b*": 1, "C*": 7}, "sunlight_absorbed_by_an_opaque_piece_percent": 45, "daylight_through_a_10_nm_film_percent": 30, "width_of_hyperbolic_range_eV": 0.11, "absorption_of_a_small_sphere_in_water_um2_per_um3": {"400 to 700 nm": 15, "700 to 1350 nm": 4.6}, "mean_interband_ε2_from_800_to_2500_nm": 18}, "ground_state": {"method": "r²SCAN", "program": "dft", "energy_above_hull_meV_per_atom": 0, "magnetic_order": "none"}, "notes_on_the_results": {"notes": ["The free electrons' plasma energy is 4.59 eV (2.6 across c and 7.0 along c). The plasmon is given for light polarised along c, where the crystal conducts best. That polarisation's ε₁ first rises through zero at 2.16 eV, but with an ε₂ of 9.6 that is too damped to count as a plasmon. The lowest zero that is sharp, or has little loss, is the plasmon at 13.84 eV.", "Up to 8 eV, the mean ε₂ of the transitions between bands has local peaks of 22 at 1.5 eV, 16 at 3.1 eV and 11 at 5.1 eV. For light polarised along c, the ε₂ of the transitions between bands is already over 1 at 0.3 eV, the lowest energy that is looked at, so no onset is given. A clear window, in which it stays under 1 just above the plasmon, is looked for only where the plasmon lies under 5 eV.", "At 633 nm, depending on the polarisation, it reflects 56% across c and 49% along c, a contrast of 7 points.", "Between 0.5 and 5 eV, a small sphere of it in water absorbs with its most prominent peak at 3.76 eV, where its cross-section for each volume is 45 μm² per μm³ and ε is −2.0 + 7.2i for the polarisation that absorbs most. The sphere's plasmon needs ε₁ near −3.5 and a small ε₂.", "From 0.86 eV to 0.97 eV the crystal is hyperbolic: ε₁ is negative for one polarisation and positive for another, and in both larger in size than ε₂. The loss matters least at 0.92 eV, where ε is 21 + 20i across c and −38 + 13i along c. Its lower end is set by the positive ε₁, and just beyond it ε is 19 + 19i across c. Its upper end is set by the positive ε₁, and just beyond it ε is 21 + 21i across c."]}, "run_times": {"this_property": ["r²SCAN single point with independent-particle optics (4 atoms, 800 k-points, 37 empty bands): 6.1 min on 4 vCPUs (AMD EPYC)."]}}